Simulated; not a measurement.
{"formula": "Na3Tm2InSe6", "space_group": "C2/m", "property": "point defect", "of": {"defect": "In vacancy"}, "method": {"name": "r²SCAN+rVV10 supercell at one k-point, searched from several starting structures in PBEsol, corrected for its size, and set against HSE06's band edges", "program": "VASP 6.6.1, with our DFT code for the band edges and the permittivity, and pydefect 0.10.1 for the correction", "known_error": "This sort of defect wasn't checked systematically, but donors' levels deeper than 0.1 eV were 0.4 eV from measured ones on average, and anion vacancies' 0.6 eV, and localised holes were up to 0.8 eV too deep; formation energies were 0.5 eV off for Schottky and Frenkel pairs, nearly all in halides, and a like calculation of neutral oxygen vacancies was 0.8 eV off."}, "notes": ["Charges from +3 to −3 were calculated, in a supercell of 48 atoms whose images lie 10.8 Å apart. There, at one mean-value k-point, away from Γ, VASP relaxed 40 defect structures with PBEsol, and then, with r²SCAN+rVV10, the best at each charge that the defect held. A relaxation stops, often at its first step in the second functional, once it is predicted to gain under 4 meV more in the first or 8 meV in the second, and that gain is counted. One that runs out of steps may have up to 50 meV left. The size correction (after Kumagai and Oba) uses a static permittivity of 9.2 to 16.6 by axis.", "The remaining notes are on the crystal's structure and ground state.", "Tm is calculated as trivalent, with its 4f electrons held in the core, so their moment and levels are left out. Its PAW file is pslibrary's, regenerated with an added f projector that was set by agreement with VASP.", "Tm's empty 4f level may really lie below the conduction band, and narrow the gap.", "The gap in r²SCAN+rVV10 is typically 20 to 30% too narrow, by our tests."], "caution": "Some of these results are doubtful; see the notes after them.", "structure": {"cell": {"a": 6.973, "b": 12.076, "c": 7.272, "beta": 108.61}, "sites": [["Na", "2a", 0, 0, 0], ["Na", "4g", 0, 0.3342, 0], ["Tm", "4h", 0, 0.1667, 0.5], ["In", "2d", 0, 0.5, 0.5], ["Se", "4i", 0.247, 0, 0.7281], ["Se", "8j", 0.2409, 0.3353, 0.7289]], "relaxed_in": "r²SCAN+rVV10", "starting_structure": "a calculated one from the Alexandria database"}, "values": {"host_band_gap_eV": 2.21, "stable_charges": [3, 2, 1, -2, -3], "further_charges_may_be_stable": true, "transition_levels": [{"charges": "+3/+2", "above_valence_band_eV": 0.19, "below_conduction_band_eV": 2.01}, {"charges": "+2/+1", "above_valence_band_eV": 0.24, "below_conduction_band_eV": 1.97}, {"charges": "+1/-2", "above_valence_band_eV": 0.82, "below_conduction_band_eV": 1.38}, {"charges": "-2/-3", "above_valence_band_eV": 1.23, "below_conduction_band_eV": 0.98, "kind": "hole localised at the defect"}], "formation_energy_with_fermi_level_at_valence_band_top_eV": {"+3": 1.0, "+2": 1.19, "+1": 1.43, "-1": 3.34, "-2": 3.89, "-3": 5.12}, "formation_energy_with_fermi_level_in_mid_gap_eV": 1.69, "growth_for_these_energies": {"favours_the_defect": "most", "chemical_potentials_from_elements_at_0_K_eV": {"In": -2.02}, "in_equilibrium_with": ["the phases into which the crystal would decompose, in its place", "solid NaInSe₂ from the Materials Project", "solid NaSe₃ (structure by analogy)", "solid Na₂Se₃ (structure by analogy)"]}, "opposite_growth": {"chemical_potentials_from_elements_at_0_K_eV": {"In": -0.02}, "in_equilibrium_with": ["the phases into which the crystal would decompose, in its place", "solid NaInSe₂ from the Materials Project", "solid InSe from the Materials Project", "solid Na₂In₂Se₃ (structure by analogy)"], "adds_to_formation_energy_eV": 2.0}, "unpaired_electrons": {"+3": 0, "+2": 1, "+1": 0, "-2": 1, "-3": 0}, "capture_of_a_carrier": {"charge_before": -2, "captures": "electron", "zero_phonon_line_eV": 0.98, "relaxation_energy_eV": 0.42, "mean_phonon_energy_meV": 19, "huang_rhys_factor": 21.8, "classical_barrier_to_nonradiative_capture_eV": 0.19, "emission_peak_if_radiative_eV": 0.56, "emission_width_at_300_K_eV": 0.35}}, "ground_state": {"method": "r²SCAN+rVV10", "program": "our DFT code", "energy_above_hull_meV_per_atom": 19, "magnetic_order_without_4f_moments": "none"}, "notes_on_the_results": {"notes": ["Aligned by the mean electrostatic potential, HSE06's valence-band top lies 0.27 eV below r²SCAN+rVV10's, and its conduction-band bottom 0.18 eV above r²SCAN+rVV10's, whose gap is 1.76 eV with the supercell's settings. The 4f electrons of Tm are held in the core, so any band edge, level or trapping that they would bring is left out. Unless it is said below, a deep level stays put while those edges move, so its depth changes by that edge's shift.", "The level (+1/−2) is where those two charges cross, but the charge 0 may be stable between them, since its hole might trap itself in so polar a crystal, and no distortion that would trap it was calculated. The charge of +1 may not be stable at all, since the state at a charge of 0 may lie lower. At the level (−2/−3) the hole is localised on a single Se (one with 3 Na and 2 Tm neighbours). Its energy is taken from the orbital that it empties, in the distorted cell with that orbital filled, since r²SCAN would spread it out, and moves with the valence-band top from r²SCAN to HSE06.", "At a charge of −3, its 6 nearest Se (at first 2.78 Å away) move about 0.15 Å outwards. At a charge of +1, one Se atom nearby moves 2.4 Å, into the empty site, and then has 4 Se at 2.70 Å. At a charge of +2, with one unpaired electron and 87% of the atoms' spin on two Se, one Se atom nearby moves 2.7 Å, into the empty site, and then has 5 Se at 2.67 to 2.94 Å. At a charge of +3, one Se atom nearby moves 3.0 Å, into the empty site, and then has 5 Se at 2.39 to 2.70 Å. At a charge of −2 the defect has the localised hole. 52% of its orbital is on one Se, with 23% in all on two more Se nearby. The first Se's 2 bonds to Tm, of 2.74 Å, lengthen by 0.11 Å, and its 3 bonds to Na, of 2.84 to 2.92 Å, lengthen by between 0.06 and 0.12 Å.", "At a charge of −1 it or the atoms near it can rearrange, but the best such structure that was found misses being stable by 0.27 eV where it comes nearest: its 6 nearest Se (at first 2.78 Å away) move by up to 0.3 Å outwards and 0.7 Å inwards, and two Se have formed a bond of 2.41 Å.", "The competing phases have Tm only as trivalent, so a real phase with another valence could raise the defect's least cost. These energies put the crystal 19 meV per atom above its competing phases of other formulas, which is within the functional's error, so it is taken as level with them, which narrows the chemical potentials' range or fixes them.", "At a charge of −2 the defect can capture an electron from the conduction-band bottom, which frees 0.98 eV. The atoms then move, by 3.1 amu^½ Å in mass-weighted distance, and give 0.42 eV to phonons, so the emission peaks at 0.56 eV. Of that relaxation, 0.18 eV is the correction for the cell's size, mostly for the ions' polarisation beyond it. The motion and its forces are only those within the cell. By the forces that set off that motion, the phonons' mean energy is 19 meV, and so the Huang–Rhys factor is 22. That makes the band 0.21 eV wide at half its height in the cold, and 0.35 eV at 300 K. The two states' parabolas cross 0.19 eV up, which is the classical barrier to capture without light. Any error in HSE06's gap passes into these energies. Stiff modes rule the phonons' mean energy, so the Huang–Rhys factor is a lower bound. In our tests in GaN, this method's emission peaks were 0.15 to 0.9 eV too low.", "At a charge of −1 or above, the vacancy's holes can bond the anions around it in many ways. So further starting structures brought those anions together, or moved one towards the empty site. The most promising new structures, if any, were also relaxed in r²SCAN+rVV10, and count where it finds them clearly lower. A still lower one isn't ruled out. That near the valence-band top, and at so high a charge, (+3/+2) and (+2/+1) may not lie in the gap at all, given the error of the correction for the cell's size.", "These further numbers aren't settled. A state at a charge of 0 isn't counted, since this method can't put a further, loosely held hole on the same footing as the trapped first one. If it is counted, then by r²SCAN+rVV10's own states, at +3, +2, +1, 0, −1, −2 and −3, without the trapped one, the metastable (0/−1) lies 0.29 eV above the valence-band top, and (+1/−3) lies 0.92 eV above the valence-band top. A carrier in a wide orbital is counted from its band edge there, and moves with it from r²SCAN to HSE06. The energy of so spread a hole depends on the cell. At its one k-point, the perfect crystal's highest filled level lies 0.19 eV below the valence-band top.", "With the Fermi level at the valence-band top, Tm on In's site and a distant vacancy of Tm together cost 0.8 eV less, so there this vacancy may turn into such a pair.", "With the Fermi level less than 0.50 eV below the conduction-band bottom its energy is below zero, so it would form until it had pushed the Fermi level back.", "The size correction reaches 1.9 eV, so the energy at a charge of −3 is less sure. The level (+3/+2) lies inside r²SCAN's own valence band, and would leave the gap if it moved with that edge to HSE06's. The level (+2/+1) lies inside r²SCAN's own valence band, and would leave the gap if it moved with that edge to HSE06's. The charge +2 is stable by only 0.02 eV, which is within this method's error, so it may not be stable at all. At a charge of +1, +2 and +3 it has in effect become Se on In's site beside a vacancy of Se. No barrier to that change was calculated, so a plain vacancy may persist, with other levels. Only the nearest neighbours are listed, so longer bonds may be left out."]}, "run_times": {"this_property": ["Our DFT code, r²SCAN single point, 2 runs (12 atoms): 21 s (32 k-points) and 47 s (135 k-points) on 4 vCPUs (Intel Xeon).", "Our DFT code, r²SCAN single point with band energies (12 atoms, 32 k-points, bands at 84 k-points): 12 s on 16 vCPUs (AMD EPYC).", "Our DFT code, r²SCAN single point with band energies, 3 runs (12 atoms): from 13 s (32 k-points, bands at 11 k-points) to 25 s (84 k-points, bands at 4 k-points) on 4 vCPUs (Intel Xeon), summing to 57 s.", "Our DFT code, HSE06 single point with band energies (12 atoms, 36 k-points, bands at 2 k-points): 97 s on 16 vCPUs (AMD EPYC).", "Our DFT code, r²SCAN DFPT Γ-point phonons, permittivity and Born charges with their ground state (12 atoms, 60 k-points, 320-point k-mesh for the field's response in a reduced basis): 15 min on 16 vCPUs (Intel Xeon).", "pydefect, finite-size charge corrections, 50 runs: 1 to 5 s each on 4 vCPUs (AMD EPYC), summing to 96 s.", "Its runs, timed or not, include those on the perfect crystal, and any on an element, but not those behind its hull of competing phases."]}}